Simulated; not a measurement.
{"formula": "Ti4Sn2CO", "space_group": "P-3m1", "property": "plasma frequency and Fermi velocity", "method": {"name": "r²SCAN", "program": "The DFT code and BoltzTraP2 26.3.1", "known_error": "In our tests on 28 metals, its plasma frequencies missed the measured ones by 13% in the median and were mostly too high, most of all in the magnets Fe and FeSn, at 1.7 and 2.6 times the measured."}, "notes": ["BoltzTraP2 interpolated the bands from 550 irreducible k-points. The sums over the Fermi surface are at 300 K, without spin–orbit coupling. The plasma frequency is Drude's, unscreened. All electrons are taken to have one mean free path λ, which isn't calculated. Correlations that make electrons heavier are left out."], "structure": {"cell": {"a": 3.2, "c": 13.319}, "sites": [["Ti", "2d", "1/3", "2/3", 0.0826], ["Ti", "2d", "1/3", "2/3", 0.4253], ["Sn", "2d", "1/3", "2/3", 0.7449], ["C", "1a", 0, 0, 0], ["O", "1b", 0, 0, 0.5]], "relaxed_in": "r²SCAN", "starting_structure": "a calculated one from the Open Quantum Materials Database"}, "values": {"plasma_frequency_eV": 4.58, "rms_fermi_velocity_1e5_m_per_s": 4.44, "resistivity_times_mean_free_path_1e-16_ohm_m2": 11.2, "lowest_plasma_frequency_eV": 2.85, "highest_plasma_frequency_eV": 5.24, "resistivity_times_mean_free_path_along_best_axis_1e-16_ohm_m2": 8.49, "resistivity_times_mean_free_path_along_worst_axis_1e-16_ohm_m2": 29.9}, "ground_state": {"method": "r²SCAN", "program": "dft", "energy_above_hull_meV_per_atom": 100, "magnetic_order": "none"}, "notes_on_the_results": {"notes": ["The plasma frequency is 5.24 eV in the ab plane and 2.85 along c, with a root mean square of 4.58. On their own k-mesh, these sums have 0.60 states per eV and atom at the Fermi level.", "The resistivity times λ is 8.49 × 10⁻¹⁶ Ω m² in the ab plane and 29.9 along c, with a harmonic mean of 11.2."]}, "run_times": {"this_property": ["r²SCAN single point with band energies (8 atoms, 432 k-points, bands at 100 k-points): 12 s on 4 vCPUs (Intel Xeon).", "r²SCAN single point with band energies, 4 runs (8 atoms, 432 k-points): from 8 s (bands at 550 k-points) to 21 s (bands at 320 k-points) on 16 vCPUs (Intel Xeon), summing to 54 s.", "BoltzTraP2, band interpolation and Boltzmann transport, 3 runs (8 atoms): from 6 s (6 bands, 100 irreducible k-points) to 8 s (7 bands, 550 irreducible k-points) on 4 vCPUs (AMD EPYC), summing to 21 s.", "Together these used 17 vCPU-minutes."]}}